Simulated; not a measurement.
{"formula": "C14H14CuN8O12", "space_group": "P-1", "property": "magnetic ground state among collinear orders", "method": {"name": "r²SCAN+rVV10", "program": "dft", "known_error": "On insulators without a U in our tests, it told rightly whether a magnet has a net moment or is an antiferromagnet in 124 of 135, missed measured ordered moments by 0.4 μB on average, and gave an order to 9 of 22 that really have none. Its competing phases and elements may have used any of our builds. Put on one zero, their energies agreed within 0.13 meV per atom in nine of ten, but about one magnetic run in fifty ended in another state."}, "notes": ["The moments are spins alone, and a site's is that within a sphere whose radius is about 0.4 of its atom's shortest bond.", "A label such as N1 counts that element's sites, in the structure's order.", "Without a U, the gap in r²SCAN+rVV10 of a compound with moments on an open d shell can be several times too narrow."], "caution": "Some of these results are doubtful; see the notes after them.", "structure": {"cell": {"a": 6.998, "b": 7.925, "c": 8.911, "alpha": 71.21, "beta": 80.53, "gamma": 86.91}, "sites": [["Cu", "1a", 0, 0, 0], ["C", "2i", 0.1667, 0.7489, 0.8427], ["C", "2i", 0.1646, 0.18, 0.5606], ["C", "2i", 0.1758, 0.0036, 0.655], ["C", "2i", 0.2332, 0.2159, 0.3975], ["C", "2i", 0.2539, 0.8736, 0.5841], ["C", "2i", 0.3119, 0.0876, 0.327], ["C", "2i", 0.324, 0.9126, 0.4216], ["O", "2i", 0.1424, 0.5099, 0.352], ["O", "2i", 0.1601, 0.3001, 0.8782], ["O", "2i", 0.1832, 0.8511, 0.1366], ["O", "2i", 0.276, 0.4307, 0.1481], ["O", "2i", 0.4232, 0.1483, 0.9219], ["O", "2i", 0.4329, 0.3978, 0.7257], ["N", "2i", 0.1232, 0.919, 0.8186], ["N", "2i", 0.2171, 0.3967, 0.2922], ["N", "2i", 0.2434, 0.7154, 0.7064], ["N", "2i", 0.3389, 0.2825, 0.8425], ["H", "2i", 0.1069, 0.2854, 0.6074], ["H", "2i", 0.1456, 0.6457, 0.9576], ["H", "2i", 0.1562, 0.7263, 0.2001], ["H", "2i", 0.298, 0.593, 0.7009], ["H", "2i", 0.3243, 0.8611, 0.1022], ["H", "2i", 0.3593, 0.1268, 0.1987], ["H", "2i", 0.383, 0.8094, 0.3719]], "relaxed_in": "r²SCAN+rVV10", "starting_structure": "a measured one from the Crystallography Open Database"}, "values": {"magnetic_order": "ferromagnetic", "kind_of_order_is_decided_in_this_method": false, "net_moment_μB_per_formula_unit": 1.0, "magnetisation_T": 0.025, "site_moments_μB": {"Cu": 0.72, "N1": 0.04}, "list_of_orders": [{"order": "spins opposed in none of the Cu–Cu pairs at 7.00 Å, all at 7.92 Å and all at 8.91 Å", "energy_meV_per_magnetic_atom": -0.1}, {"order": "spins opposed in none of the Cu–Cu pairs at 7.00 Å, none at 7.92 Å and all at 8.91 Å", "energy_meV_per_magnetic_atom": -0.1}, {"order": "spins opposed in all of the Cu–Cu pairs at 7.00 Å, all at 7.92 Å and all at 8.91 Å", "energy_meV_per_magnetic_atom": 0.0}, {"order": "spins opposed in all of the Cu–Cu pairs at 7.00 Å, none at 7.92 Å and all at 8.91 Å", "energy_meV_per_magnetic_atom": 0.0}, {"order": "parallel spins", "energy_meV_per_magnetic_atom": 0}]}, "ground_state": {"method": "r²SCAN+rVV10", "program": "dft", "energy_above_hull_meV_per_atom": 437}, "notes_on_the_results": {"notes": ["By their coarse meshes of k-points, the list's energies can be several meV off.", "The lowest orders that were compared lie within 1 meV per magnetic atom of each other, so in this method the crystal would order only below about 10 K, if at all, unless other pairs of spins couple more strongly.", "Its volume ends 7% smaller than in the measured structure from which it began. The calculation leaves out thermal and zero-point expansion.", "The magnetic order is undecided, since the lowest states are too close to rank with confidence. One of them has opposed spins and no net moment, and the values are for another.", "This is the lowest state found from nine collinear starts. The list's distances and energies, per Cu, are from rougher runs with fewer k-points, on the structure relaxed from parallel spins. With the full k-points, and relaxed only where that promised a gain, the best other state lies within 0.1 meV per Cu of it. The list leaves out further states, from 0.0 up."]}}